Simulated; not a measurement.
{"formula": "Hf6IrGa2", "space_group": "P-62m", "property": "electric field gradients and quadrupole couplings", "method": {"name": "r²SCAN", "program": "dft", "known_error": "These runs use's own PAW data, which differ from the ground state's."}, "notes": ["The gradients are for atoms at rest. Vzz is the tensor's principal value of largest size. A coupling is the size of eQVzz/h, for the isotope's tabulated quadrupole moment Q (Stone, IAEA, INDC(NDS)-0833, 2021). A site's number counts its element's sites in the structure's order.", "Spin–orbit coupling is left out, which can move the gradients at and beside Hf and Ir. In our tests it moved some heavy elements' by next to nothing, and Bi's in Bi₂Se₃ by over half."], "caution": "Some of these results are doubtful; see the notes after them.", "structure": {"cell": {"a": 7.818, "c": 3.362}, "sites": [["Hf", "3f", 0.4, 0, 0], ["Hf", "3g", 0.738, 0, 0.5], ["Ir", "1a", 0, 0, 0], ["Ga", "2d", "1/3", "2/3", 0.5]], "relaxed_in": "r²SCAN", "starting_structure": "a calculated one from the Alexandria database"}, "values": {"sites": {"Hf1": {"Vzz_1e21_V_per_m2": -15.7, "asymmetry": 0.87, "isotope": "177Hf", "quadrupole_coupling_size_MHz": 1276, "highest_NQR_line_MHz": 251}, "Hf2": {"Vzz_1e21_V_per_m2": 9.76, "asymmetry": 0.73, "isotope": "177Hf", "quadrupole_coupling_size_MHz": 795, "highest_NQR_line_MHz": 161}, "Ir": {"Vzz_1e21_V_per_m2": 50.4, "asymmetry": 0.0, "Vzz_axis": "along c", "isotope": "191Ir", "quadrupole_coupling_size_MHz": 995, "highest_NQR_line_MHz": 498}, "Ga": {"Vzz_1e21_V_per_m2": 9.94, "asymmetry": 0.0, "isotope": "69Ga", "quadrupole_coupling_size_MHz": 41.1, "highest_NQR_line_MHz": 20.6}}}, "ground_state": {"method": "r²SCAN", "program": "dft", "energy_above_hull_meV_per_atom": 41, "magnetic_order": "none"}, "notes_on_the_results": {"notes": ["By Löwdin's projections in the DFT code, Ir's d orbitals hold 7.90 electrons, and dxy + dx²−y² − (dxz + dyz)/2 − dz² is −0.02, with z along the axis of Vzz. These counts move charge from anions to cations, so they compare only between sites with like neighbours, and to about 0.03 electron. A positive imbalance makes Vzz more positive, but uneven p orbitals, which aren't counted, often outweigh it.", "The gradient at Ir is less sure than the known error says.", "At Hf1, Hf2 and Ga, a coarser mesh of k-points may change the gradient by up to a quarter, or by 0.04 × 10²¹ V/m² where it is small.", "Where the asymmetry is near 1, Vzz's sign and axis say little."]}, "run_times": {"this_property": ["r²SCAN single point with electric field gradients (9 atoms, 2,904 k-points): 3.6 min on 4 vCPUs (Intel Xeon).", "r²SCAN single point with electric field gradients on a coarser k-mesh as a check (9 atoms, 1,216 k-points): 42 s on 4 vCPUs (Intel Xeon).", "r²SCAN single point (9 atoms, 735 k-points): 60 s on 4 vCPUs (AMD EPYC).", "Together these used 21 vCPU-minutes."]}}